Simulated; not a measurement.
{"title": "The resistivity that dilute B adds to Al3Sc", "method": "Plane-wave PAW DFT in our DFT code, at 570 eV with a Fermi–Dirac smearing of 0.1 eV. In a small cell of 64 sites, r²SCAN relaxed each defect from one or more shaken starts with no symmetry, and the lowest end was searched for lower electronic and magnetic states in each functional but LAK, which is run without spin, and only where r²SCAN finds no moment. A moment that gains under 0.01 eV is dropped. That form, and up to two within 0.2 eV of it, were then relaxed with their symmetry held in a large cell of 216 sites at the crystal's own lattice, which chose between them. The resistivity is that of a lone defect in the infinite metal, to all orders in the large cell's self-consistent potential (on 3×3×3 k-points), and is averaged over its equivalent sites and orientations. One at.% is one defect for each 100 of the crystal's atoms. PBEsol, RPBE and LAK take the same structure, scaled to their own volume of the crystal. It's the cold, dilute limit, with no phonons, clusters or Kondo effect, and with no spin–orbit coupling unless that is named.", "our tests": "In our r²SCAN tests on about ten symmetric defects in six good metals, a denser mesh or a smearing of 0.04 eV changed the resistivity by at most 2%, and a cell of half the size by at most 4% (or 5% for one very weak scatterer). On 28 impurities' places, about twice as many fresh starts of the same kinds found nothing lower by more than about 0.01 eV, but other kinds of start often did. The functionals' spread is no bound on the error. Every guest between the sites also had a separate search, which began with it in a host atom's place. That found a lower form for about one in twelve, all in compounds, and their records give that form or tell of it. About half of all the guests between the sites also had a wider search in VASP, which led to a form lower than ours for about 4% of them, so some of the rest probably have one too. Where H, B, C, N, O, F, P, S, Cl or Ar stands for a host atom, it was also searched from farther off that site. That found a lower form or pair at about one site in five, as their records say. Other guests had that search only in a few roomy hosts. About 600 of the searched sites also had a wider search in VASP, which led to a still lower form or pair at about 4% of them, so some of the rest probably have one too.", "lab check": "This method passed its lab check on elemental metals. The main method differed from the measured residual resistivities of 67 solutes and vacancies, in 12 elemental metals, by 30% on average, where our limit for passing is 35%. The 6 vacancies were off by a factor of 1.6 on average (5 too high), and the 12 solutes in cobalt by a factor of 1.6 on average (11 too low). The worst was a magnetic solute, too low by a factor of 4.9 in r²SCAN, but within a quarter in three other functionals. The main method differed from 6 less certain values, among them Ru's only two, by a factor of 2.3 on average. We found no measurement for Rh, Ir or a compound.", "host": {"formula": "Al3Sc", "structure": "L12", "space group": "Pm-3m (221)", "a, b and c in r²SCAN, Å": [4.087, 4.087, 4.087]}, "defects": [{"defect": "B between the sites", "the added resistivity in the dilute limit, in µΩ·cm per at.%, as a mean over directions": {"r²SCAN": 9.26, "PBEsol": 9.18, "RPBE": 9.69, "LAK": 9.5}, "the methods' range, as % of their mean": 5, "that resistivity from the small cell, in r²SCAN": {"relaxed": 9.07}, "the relaxed defect, in r²SCAN": {"nearest atoms' distances from it, Å (and those of their sites in the perfect crystal)": ["4 Al at 2.07 (2.04)", "2 Sc at 2.22 (2.04)"], "largest move of a host atom, Å": 0.17, "swelling of the crystal at a fixed number of sites, Å³, from the stress": 12.8, "Bader charge, e": -3.5, "host atoms' median Bader charges, e": {"Sc": 1.26, "Al": -0.42}}, "search": {"starts": 7, "of which ended in this form": 3, "next lowest ends, in r²SCAN": [{"eV higher, in the small cell": 0.6, "nearest atoms": {"Al": 5}, "shortest distance, Å": 2.01}]}}, {"defect": "B beside a vacancy on the Sc site", "the added resistivity in the dilute limit, in µΩ·cm per at.%, as a mean over directions": {"r²SCAN": 21.1, "PBEsol": 20.8, "RPBE": 20.6, "LAK": 21.5}, "the methods' range, as % of their mean": 4, "that resistivity from the small cell, in r²SCAN": {"relaxed": 21.1, "with the host's atoms left on their sites": 20.7}, "the relaxed defect, in r²SCAN": {"nearest atoms' distances from it, Å (and those of their sites in the perfect crystal)": ["4 Al at 2.09 (2.08)", "1 Sc at 2.46 (2.42)"], "largest move of a host atom, Å": 0.08, "distance from the site's middle, Å": 1.66, "swelling of the crystal at a fixed number of sites, Å³, from the stress": -0.2, "Bader charge, e": -3.17, "host atoms' median Bader charges, e": {"Sc": 1.26, "Al": -0.42}}, "search": {"starts": 6, "of which ended in this form": 4, "next lowest ends, in r²SCAN": [{"eV higher, in the small cell": 0.43, "nearest atoms": {"Al": 5, "Sc": 1}, "shortest distance, Å": 2.11}]}}, {"defect": "B on the Al site", "the added resistivity in the dilute limit, in µΩ·cm per at.%, as a mean over directions": {"r²SCAN": 6.59, "PBEsol": 6.54, "RPBE": 6.92, "LAK": 6.63}, "the methods' range, as % of their mean": 6, "that resistivity from the small cell, in r²SCAN": {"relaxed": 5.99, "with the host's atoms left on their sites": 4.27}, "the relaxed defect, in r²SCAN": {"nearest atoms' distances from it, Å (and those of their sites in the perfect crystal)": ["4 Al at 2.46 (2.52)", "4 Sc at 2.83 (2.95)"], "largest move of a host atom, Å": 0.12, "distance from the site's middle, Å": 0.57, "swelling of the crystal at a fixed number of sites, Å³, from the stress": -8.6, "Bader charge, e": -2.01, "host atoms' median Bader charges, e": {"Sc": 1.26, "Al": -0.42}}, "search": {"starts": 6, "of which ended in this form": 6}}], "where it sits": {"about": "Each place's energy over the lowest one's, in eV, with any host atom that it replaces returned to the crystal. Vibrations are left out, and this doesn't say how much dissolves. The energies depend on the host's chemical potentials, and are given at the two outer bounds, where one of its own point defects costs nothing. A compound that forms a second phase first can stop an eV or more short of either. A functional is left out if those defects lack it, or if in it they would form by themselves. A place that is lowest at both bounds is lowest at any composition, and otherwise these don't settle it.", "at the bound that is rich in Al": {"between the sites": {"r²SCAN": 0.0, "PBEsol": 0.0, "RPBE": 0.0}, "beside a vacancy on the Sc site": {"r²SCAN": 0.05, "PBEsol": 0.03, "RPBE": 0.09}, "on the Al site": {"r²SCAN": 0.96, "PBEsol": 0.91, "RPBE": 0.97}}, "at the bound that is rich in Sc": {"between the sites": {"r²SCAN": 0.0, "PBEsol": 0.0, "RPBE": 0.0}, "beside a vacancy on the Sc site": {"r²SCAN": 2.65, "PBEsol": 2.56, "RPBE": 2.32}, "on the Al site": {"r²SCAN": 0.09, "PBEsol": 0.07, "RPBE": 0.23}}, "halfway between those": {"between the sites": {"r²SCAN": 0.0, "PBEsol": 0.0, "RPBE": 0.0}, "beside a vacancy on the Sc site": {"r²SCAN": 1.35, "PBEsol": 1.3, "RPBE": 1.21}, "on the Al site": {"r²SCAN": 0.52, "PBEsol": 0.49, "RPBE": 0.6}}}, "series": ["The resistivity of B between the sites in conductors for wiring", "The resistivity of foreign atoms between the sites of Al3Sc", "The resistivity of B in place of an atom in conductors for wiring", "The resistivity of foreign atoms on the Sc site of Al3Sc", "The resistivity of foreign atoms on the Al site of Al3Sc"], "structures, in r²SCAN": {"crystal": {"primitive vectors, Å": [[4.0871, 0.0, 0.0], [0.0, 4.0871, 0.0], [0.0, 0.0, 4.0871]], "atoms, Å": ["Sc 0 0 0", "Al 0 2.0435 2.0435", "Al 2.0435 0 2.0435", "Al 2.0435 2.0435 0"], "supercell, in primitive vectors": [[3, 0, 3], [0, 3, 3], [-3, 0, 3]]}, "B between the sites": {"place in the crystal, Å": [0.0, 0.0, 2.044], "nearest atoms, from there": ["B 0 0 0", "Al 0 2.074 0", "Al 2.074 0 0", "Al 0 -2.074 0", "Al -2.074 0 0", "Sc 0 0 -2.216", "Sc 0 0 2.216", "Al -2.064 2.064 2.09", "Al -2.064 -2.064 -2.09", "Al -2.064 -2.064 2.09", "Al 2.064 2.064 -2.09", "Al 2.064 2.064 2.09", "Al 2.064 -2.064 -2.09", "Al 2.064 -2.064 2.09", "Al -2.064 2.064 -2.09", "Al 4.064 2.051 0", "Al -4.064 -2.051 0", "Al -2.051 -4.064 0", "Al 2.051 4.064 0", "Al 2.051 -4.064 0", "Al 4.064 -2.051 0", "Al -4.064 2.051 0", "Al -2.051 4.064 0"]}, "B beside a vacancy on the Sc site": {"place in the crystal, Å": [0.0, 0.0, 0.0], "nearest atoms, from there": ["B 0 1.665 0", "Al -1.992 -1.987 0", "Al 0 -1.987 -1.992", "Al 0 -1.987 1.992", "Al 1.992 -1.987 0", "Al 1.99 -0.029 1.99", "Al 1.99 -0.029 -1.99", "Al -1.99 -0.029 -1.99", "Al -1.99 -0.029 1.99", "Al 0 1.992 2.063", "Al 2.063 1.992 0", "Al 0 1.992 -2.063", "Al -2.063 1.992 0", "Sc 0 -4.094 0", "Sc 4.112 -0.016 0", "Sc 0 -0.016 4.112", "Sc 0 -0.016 -4.112", "Sc -4.112 -0.016 0", "Sc 0 4.121 0", "Al 4.06 2.028 -2.044", "Al 4.06 2.028 2.044", "Al -2.044 2.028 4.06", "Al 2.044 2.028 4.06", "Al 2.044 2.028 -4.06", "Al -4.06 2.028 -2.044", "Al -2.044 2.028 -4.06", "Al -4.06 2.028 2.044"]}, "B on the Al site": {"place in the crystal, Å": [0.0, 2.044, 2.044], "nearest atoms, from there": ["B 0.573 0 0", "Sc 0.001 -1.959 -1.959", "Sc 0.001 -1.959 1.959", "Sc 0.001 1.959 1.959", "Sc 0.001 1.959 -1.959", "Al 2.055 -1.968 0", "Al 2.055 0 -1.968", "Al 2.055 0 1.968", "Al 2.055 1.968 0", "Al -2.072 0 2.039", "Al -2.072 -2.039 0", "Al -2.072 0 -2.039", "Al -2.072 2.039 0", "Al -0.008 0 4.061", "Al -0.008 0 -4.061", "Al -0.008 4.061 0", "Al -0.008 -4.061 0", "Al 4.112 0 0", "Al -4.118 0 0", "Al 2.033 -2.033 4.06", "Al 2.033 -2.033 -4.06", "Al 2.033 2.033 4.06", "Al 2.033 4.06 2.033", "Al 2.033 2.033 -4.06", "Al 2.033 4.06 -2.033", "Al 2.033 -4.06 -2.033", "Al 2.033 -4.06 2.033"]}}, "run_times": ["r²SCAN relaxation of the perfect crystal in our DFT code (4 atoms): 6 s on 8 vCPUs (AMD EPYC).", "r²SCAN relaxations from several starts, without symmetry, in our DFT code, 3 runs (64 to 65 atoms): 783 to 1,263 s each on 16 vCPUs (Intel Xeon, Intel Xeon 6975P-C).", "r²SCAN search for lower electronic states in our DFT code, 3 runs (64 to 65 atoms): 270 to 426 s each on 16 vCPUs (Intel Xeon, Intel Xeon 6975P-C).", "PBEsol stresses of the perfect crystal, for its volume, in our DFT code (4 atoms): 9 s on 8 vCPUs (AMD EPYC).", "PBEsol search for lower electronic states in our DFT code, 3 runs (64 to 65 atoms): 87 to 141 s each on 16 vCPUs (Intel Xeon, Intel Xeon 6975P-C).", "RPBE stresses of the perfect crystal, for its volume, in our DFT code (4 atoms): 8 s on 8 vCPUs (AMD EPYC).", "RPBE search for lower electronic states in our DFT code, 3 runs (64 to 65 atoms): 60 to 107 s each on 16 vCPUs (AMD EPYC, Intel Xeon 6975P-C).", "r²SCAN relaxation in our DFT code, 3 runs (216 to 217 atoms): 96 to 230 s each on 16 vCPUs (AMD EPYC, Intel Xeon).", "r²SCAN residual resistivity in our DFT code, 8 runs (64 to 217 atoms): 48 to 714 s each on 16 vCPUs (AMD EPYC, Intel Xeon, Intel Xeon 6975P-C).", "PBEsol residual resistivity in our DFT code, 3 runs (216 to 217 atoms): 157 to 349 s each on 16 vCPUs (AMD EPYC, Intel Xeon 6975P-C).", "RPBE residual resistivity in our DFT code, 3 runs (216 to 217 atoms): 325 to 534 s each on 16 vCPUs (Intel Xeon, Intel Xeon 6975P-C, Intel Xeon Platinum 8488C).", "LAK stresses of the perfect crystal, for its volume, in our DFT code (4 atoms): 9 s on 8 vCPUs (AMD EPYC).", "LAK residual resistivity in our DFT code, 3 runs (216 to 217 atoms): 237 to 544 s each on 16 vCPUs (AMD EPYC, Intel Xeon, Intel Xeon 6975P-C).", "r²SCAN single point on the perfect supercell in our DFT code, 2 runs (64 to 216 atoms): 6 to 13 s each on 16 vCPUs (AMD EPYC).", "PBEsol single point on the perfect supercell in our DFT code (216 atoms): 13 s on 16 vCPUs (AMD EPYC).", "RPBE single point on the perfect supercell in our DFT code (216 atoms): 12 s on 16 vCPUs (AMD EPYC).", "r²SCAN stresses of the perfect crystal, for its volume, in our DFT code (4 atoms): 10 s on 8 vCPUs (AMD EPYC)."]}